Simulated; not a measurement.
{"subject": "Diffusion of one Fe adatom on Au(100)", "series": ["Adatoms on Au(100), in which the adatom changes", "Fe adatoms on metals' fcc (100) faces, in which the substrate's metal changes"], "substrate": "The cell has Au₈₀ and one adatom, in 11.60 × 11.60 Å at 90°, and is 23.7 Å high. It was cut from the fcc crystal (a = 4.101 Å in r²SCAN+rVV10), with close-packed rows along x, and its lowest 32 atoms are held. The clean slab was relaxed in each semilocal method, also from one random shake, which found nothing lower by over 0.02 eV. No other reconstruction was tried, whatever the real face does.", "method": {"r²SCAN+rVV10": "Plane-wave PAW in the DFT code, with a cutoff of 510 eV (the middle of a smooth one), 3 × 3 k-points centred on Γ, Gaussian smearing of 0.15 eV extrapolated to zero, and a dipole correction. Spin is collinear, with a free moment. Each site and saddle is converged to 0.03 eV/Å on DFT's own forces, and each saddle's DFT curvature along its path is negative or nearly zero, unless a doubt says otherwise. Forces had an SCF tolerance of 1e-6 eV an atom, which is looser than the default. Each energy had the default, and the program's search for lower electronic states.", "PBEsol": "Converged in the same way at its own lattice constant (-0.4%), with a cutoff of 420 eV. Its points began at r²SCAN+rVV10's, and it had no search of its own for other sites or paths.", "RPBE": "Converged in the same way at its own lattice constant (+2.4%), with a cutoff of 420 eV. Its points began at r²SCAN+rVV10's, and it had no search of its own for other sites or paths.", "search": "The learned potential PET-OMat-S v1.0.0, corrected to this case's 19 r²SCAN+rVV10 points, proposed the structures. From 5 unlike places it found 1 site and traced 1 path between sites, and 2 exchanges with one surface atom, of which DFT followed the lowest if it came within about 0.6 eV of the hops. Every energy here is DFT's, but which sites a saddle joins, and the stability of each point in other directions, rest on that corrected potential.", "left_out": "The energies have no zero-point or thermal part, and no spin–orbit coupling. The cell is neutral, and the surface has no defects but those named."}, "known_errors": ["Against 87 measured barriers on flat faces, mostly of metals, r²SCAN+rVV10's median error is 26% (0.08 eV), more often too high than too low, which misses our mark of 20%. Between cases that share an adatom or a substrate and differ by over 0.1 eV, it has the right order in 169 of 186 pairs, with a mean error of 47% of the mean difference. The measurements have errors too, and those of different laboratories sometimes differ severalfold. On the 67 that all three have, the median errors are 25% in r²SCAN+rVV10, 26% in PBEsol and 19% in RPBE.", "Against 26 measured adsorption energies of metal atoms, nearly all on metals, r²SCAN+rVV10's median error is 26% (0.53 eV; always guessing the measured median gives 15%), and it binds too strongly in 21. That misses our mark of 10%.", "A harder search from other starts, begun on another potential, was made for 24 random cases of this sort. It changed none of 31 barriers by over 0.03 eV, and 2 more had a value in only one of the searches. Rearranged structures are only met by chance, and it met one over 0.1 eV below the usual search's lowest in 1 of those cases. In one its lowest site was 1.6 eV (20%) higher.", "In 15 random cases on flat metals, two more layers with a finer k-mesh and more vacuum changed barriers by a mean of 0.01 eV (2% of their mean size) and at most 0.03 eV, and adsorption energies by a mean of 0.04 eV (1% or less of their mean size) and at most 0.14 eV. In 1 case the larger cell gave no barrier. In one more the two cells' lowest sites were unlike structures, 2.8 eV apart.", "In 11 random cases on flat metals, a wider cell changed barriers by a mean of 0.01 eV (3% of their mean size) and at most 0.07 eV, and adsorption energies by a mean of 0.04 eV (1% of their mean size) and at most 0.11 eV. In one more the two cells' lowest sites were unlike structures, 1.1 eV apart."], "meanings": "An adsorption energy is from the clean slab and the free atom, and is negative where the atom binds. A barrier for hopping is the highest saddle on the lowest route that was found from the adatom's lowest site to a copy of it, less that site's energy. A structure counts as rearranged, and not as a site, if an atom of the slab has left its place, or if the adatom lies over 2 Å below where it would touch the slab from above (by covalent radii). In an exchange the adatom takes a surface atom's place, and that atom becomes the adatom. Its barrier also counts from the lowest site.", "energies_eV": {"barrier for hopping, in the easiest direction": {"r²SCAN+rVV10": 1.025, "PBEsol": 1.176, "RPBE": 0.993}, "barrier for exchange with a surface atom": {"r²SCAN+rVV10": 0.259, "PBEsol": 0.291, "RPBE": 0.121}, "adsorption energy": {"r²SCAN+rVV10": -3.787, "PBEsol": -4.122, "RPBE": -3.065}}, "agreement_between_methods": ["The barrier for hopping spans 0.183 eV among these 3 methods, or 17% of their mean size.", "The adsorption energy spans 1.057 eV among these 3 methods, or 29% of their mean size.", "Of the easiest hop and exchange, exchange is lower in r²SCAN+rVV10, PBEsol and RPBE.", "They agree on the sign of each energy that more than one of them gives."], "rates_per_second": {"about": "At 25, 100, 250 and 400 °C, for crossing one copy of that saddle from the site that its barrier counts from, by transition-state theory with no tunnelling or recrossing. Every method takes r²SCAN+rVV10's prefactors, which treat the adatom alone, on a held slab, as a quantum harmonic oscillator. The prefactors haven't been checked against measurements, and an error of 0.1 eV in a barrier changes a rate 49-fold at 25 °C and 5.6-fold at 400 °C.", "hopping, in the easiest direction": {"prefactor": "6.2e12, 6.1e12, 6.0e12, 6.0e12 (from vibrations of 4.4, 6.2 and 6.2 THz at the site, and 5.1 and 5.7 THz across the saddle)", "r²SCAN+rVV10": "2.9e-5, 8.7e-2, 8.0e2, 1.3e5", "PBEsol": "8.2e-8, 7.9e-4, 2.8e1, 9.4e3", "RPBE": "1.0e-4, 2.4e-1, 1.6e3, 2.2e5", "fastest_over_slowest": "1.2e3, 3.0e2, 58, 23"}, "exchange with a surface atom": {"prefactor": "6.2e12, 6.1e12, 6.0e12, 6.0e12 (assumed to be that for hopping in the easiest direction, so these rates may be tenfold off or more)", "note": "The barrier is under 3 kT from 250 °C in RPBE. The motion is then no longer by separate hops, and the rate is only a scale.", "r²SCAN+rVV10": "2.6e8, 1.9e9, 1.9e10, 6.9e10", "PBEsol": "7.4e7, 7.1e8, 9.4e9, 4.0e10", "RPBE": "5.6e10, 1.4e11, 4.1e11, 7.4e11", "fastest_over_slowest": "7.5e2, 2.0e2, 43, 19"}}, "routes_in_r²SCAN+rVV10": {"barrier for hopping, in the easiest direction": "Routes of this height span the whole plane. On the corrected potential one of them has 1 move, of 2.9 Å, and advances by (-2.9, 0.0) Å.", "barrier for exchange with a surface atom": "On the corrected potential the Au atom that is pushed out ends 3.8 Å from where the adatom was."}, "sites_and_saddles_in_r²SCAN+rVV10": {"lowest site": {"place": "a fourfold hollow", "nearest_neighbours_A": "4 Au at 2.52, 1 Au at 2.82", "height_over_the_clean_slab's_outermost_atom_A": 1.04, "most_displaced_atom_of_the_slab": "Au, by 0.29 Å", "adatom's_Bader_charge_e": 0.74, "adatom's_Hirshfeld_moment_muB": 3.37, "cell's_moment_muB": 3.25, "change_in_the_work_function_eV": -0.19, "atoms_around_the_adatom_A": "Fe 0.00 0.00 0.00; Au 1.64 -1.64 -0.96; Au -1.64 -1.64 -0.97; Au 1.64 1.64 -0.96; Au -1.64 1.64 -0.97; Au 0.00 0.00 -2.82; Au 2.88 0.00 -3.05; Au 0.00 2.88 -3.05; Au 0.00 -2.88 -3.05; Au -2.88 0.00 -3.05"}, "saddle of the hop": {"energy_over_the_lowest_site_eV": 1.025, "place": "a bridge", "nearest_neighbours_A": "2 Au at 2.46", "height_over_the_clean_slab's_outermost_atom_A": 1.83, "most_displaced_atom_of_the_slab": "Au, by 0.21 Å", "adatom's_Bader_charge_e": 0.63, "adatom's_Hirshfeld_moment_muB": 3.58, "cell's_moment_muB": 3.66, "change_in_the_work_function_eV": -0.49, "adatom's_rough_share_of_the_motion_along_the_path": 0.93, "atoms_around_the_adatom_A": "Fe 0.00 0.00 0.00; Au 1.65 0.00 -1.82; Au -1.66 0.00 -1.82; Au 1.44 2.87 -1.79; Au -1.45 -2.87 -1.79; Au 1.44 -2.88 -1.79; Au -1.45 2.87 -1.79; Au 0.00 1.43 -3.84; Au 0.00 -1.43 -3.84"}, "saddle of the exchange": {"energy_over_the_lowest_site_eV": 0.259, "nearest_neighbours_A": "1 Au at 2.50, 2 Au at 2.52, 1 Au at 2.63, 1 Au at 2.85", "height_over_the_clean_slab's_outermost_atom_A": 0.41, "most_displaced_atom_of_the_slab": "Au, by 1.72 Å, with its neighbours 1 Fe at 2.50, 2 Au at 2.64, 1 Au at 2.89 Å", "adatom's_Bader_charge_e": 0.86, "adatom's_Hirshfeld_moment_muB": 3.44, "cell's_moment_muB": 3.49, "change_in_the_work_function_eV": -0.05, "adatom's_rough_share_of_the_motion_along_the_path": 0.65, "atoms_around_the_adatom_A": "Fe 0.00 0.00 0.00; Au -1.71 -1.71 0.65; Au -0.92 2.32 -0.35; Au 2.32 -0.92 -0.35; Au 0.65 0.65 -2.47; Au 2.00 2.00 -0.38; Au -2.18 0.70 -2.35; Au 0.70 -2.18 -2.36; Au -2.14 -2.14 -2.34; Au -3.83 -0.53 -0.39; Au -0.53 -3.83 -0.39"}, "end of the exchange": {"nearest_neighbours_A": "1 Au at 2.55, 1 Au at 2.62, 2 Au at 2.69, 2 Au at 2.75, 1 Au at 2.90", "height_over_the_clean_slab's_outermost_atom_A": -0.14, "most_displaced_atom_of_the_slab": "Au, by 2.25 Å, with its neighbours 1 Fe at 2.55, 2 Au at 2.68, 1 Au at 2.78 Å", "place": "in the place of the atom that it pushed out", "adatom's_Bader_charge_e": 0.85, "adatom's_Hirshfeld_moment_muB": 3.29, "cell's_moment_muB": 3.22, "change_in_the_work_function_eV": -0.07, "atoms_around_the_adatom_A": "Fe 0.00 0.00 0.00; Au -1.44 -1.44 1.53; Au 1.25 1.25 -1.93; Au 2.68 -0.19 0.14; Au -0.19 2.68 0.14; Au -1.64 1.21 -1.84; Au 1.21 -1.64 -1.84; Au -1.62 -1.62 -1.78; Au -0.03 -3.28 0.18; Au -3.28 -0.03 0.18; Au 2.69 2.69 0.14; Au -0.21 -0.21 -3.94; Au -3.10 2.78 0.15; Au 2.78 -3.10 0.15"}}, "clean_surface": {"work_function_eV": {"r²SCAN+rVV10": 5.12, "PBEsol": 5.16, "RPBE": 4.89}, "top_layer's_d_band_centre_from_the_Fermi_level_eV": {"r²SCAN+rVV10": {"Au": -3.55}}}, "free_atom": {"moment_muB": {"r²SCAN+rVV10": 4.0, "PBEsol": 4.0, "RPBE": 4.0}}, "run_times": ["r²SCAN+rVV10 relaxation of a bulk metal in the DFT code (1 atoms): 8 s on 8 vCPUs (AMD EPYC).", "r²SCAN+rVV10 relaxation of a clean slab (80 atoms): 464 s on 16 vCPUs (AMD EPYC).", "search for sites and paths on the learned potential PET-OMat-S v1.0.0 (81 atoms): 117 s on 8 vCPUs (AMD EPYC).", "r²SCAN+rVV10 single points that steer the search in the DFT code, 6 runs (81 atoms): 15 to 25 s each on one H100.", "search for sites and paths on the learned potential PET-OMat-S v1.0.0, corrected to the DFT points so far, 3 runs (81 atoms): 149 to 280 s each on 8 vCPUs (AMD EPYC, Intel Xeon).", "r²SCAN+rVV10 points that settle a minimum, and its search for lower states, in the DFT code, 2 runs (81 atoms): 39 to 42 s each on one H100.", "r²SCAN+rVV10 points that settle a saddle, and its search for lower states, in the DFT code, 2 runs (81 atoms): 57 to 82 s each on one H100.", "r²SCAN+rVV10 single point of a clean slab, with the search for lower states, in the DFT code (80 atoms): 1,229 s on 16 vCPUs (AMD EPYC 9755).", "r²SCAN+rVV10 states of a free atom in the DFT code (1 atoms): 74 s on 8 vCPUs (AMD EPYC).", "r²SCAN+rVV10 single points for the adatom's vibrations in the DFT code, 2 runs (81 atoms): 56 to 58 s each on one H100.", "PBEsol relaxation of a bulk metal in the DFT code (1 atoms): 7 s on 8 vCPUs (AMD EPYC).", "PBEsol relaxation of a clean slab, 2 runs (80 atoms): 29 to 380 s each on 16 vCPUs (AMD EPYC, Intel Xeon).", "PBEsol single point of a clean slab, with the search for lower states, in the DFT code (80 atoms): 315 s on 16 vCPUs (Intel Xeon).", "PBEsol states of a free atom in the DFT code (1 atoms): 20 s on 8 vCPUs (AMD EPYC).", "PBEsol points that settle a minimum, and its search for lower states, in the DFT code (81 atoms): 35 s on one H100.", "PBEsol points that settle a saddle, and its search for lower states, in the DFT code, 2 runs (81 atoms): 39 to 45 s each on one H100.", "RPBE relaxation of a bulk metal in the DFT code (1 atoms): 7 s on 8 vCPUs (AMD EPYC).", "RPBE relaxation of a clean slab, 2 runs (80 atoms): 28 to 1,158 s each on 16 vCPUs (AMD EPYC, Intel Xeon).", "RPBE single point of a clean slab, with the search for lower states, in the DFT code (80 atoms): 595 s on 16 vCPUs (Intel Xeon).", "RPBE states of a free atom in the DFT code (1 atoms): 76 s on 8 vCPUs (AMD EPYC).", "RPBE points that settle a minimum, and its search for lower states, in the DFT code (81 atoms): 33 s on one H100.", "RPBE points that settle a saddle, and its search for lower states, in the DFT code, 2 runs (81 atoms): 45 to 56 s each on one H100."]}